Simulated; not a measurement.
{"formula": "LuCo4B4", "space_group": "P4_2/nmc", "property": "orbital make-up of the electronic states", "method": {"name": "r²SCAN, with Löwdin's projections of the states", "program": "our DFT code", "known_error": "In our tests on 61 crystals, our DFT code and VASP agreed within 0.05 eV on a centre and 1 point on a share nine times in ten, but another choice of orbitals often changes a share by 10 to 60% of itself, and typically moves a centre by 0.1 eV, or by 0.3 for an early metal's d and 0.7 for a metal's p."}, "notes": ["Our DFT code projects the states on free atoms' orbitals, made orthogonal by Löwdin's method, and our own script averages over energy, so counts and shares are approximate.", "A shell's centre is the mean energy of the middle 80% of its filled states, over all its element's atoms, and its marks are the means around their 10% and 90% points. Its count includes its share of the bonds, so a formally empty shell has one too.", "Energies are from the Fermi level, and states are counted down to −12 eV, or −17 for Lu 5d and B 2p. A shell may have gaps between its marks, so its centre is a mean and needn't be a level. Weight in a distant band can pull a mark far out, and the centre too.", "Densities of states are of both spins, and are converged to about 5%, except beside narrow peaks and in dips. Those at the Fermi level are averaged over about 0.1 eV, so beside a steep edge they take in its tail.", "The rest of the states lies in shells that aren't named, such as most elements' outer s, or in no orbital, as between the atoms. Most metals' empty p shells aren't projected on, so their neighbours' counts and shares take in part of that weight.", "The d shell of Lu is wide enough to take in part of the neighbours' states, so its weight in the filled states and at the Fermi level can be too high.", "r²SCAN puts Lu's filled 4f levels too high, so their centre is too shallow.", "These states are calculated without spin–orbit coupling, which would split Lu 4f.", "The remaining notes are on the crystal's structure and ground state.", "r²SCAN can give a metal moments that are too large, or that the real one lacks, and can choose the wrong order."], "caution": "The crystal's structure or ground state is in some doubt; see the notes after the results.", "values": {"filled_shells": {"Lu 5d": {"electrons_per_atom": 2.2, "centre_eV": -4.07, "lower_mark_eV": -9.7, "upper_mark_eV": -0.7}, "Lu 4f": {"electrons_per_atom": 14.0, "centre_eV": -4.32, "lower_mark_eV": -4.5, "upper_mark_eV": -4.2}, "Co 3d": {"electrons_per_atom": 7.8, "centre_eV": -2.5, "lower_mark_eV": -5.1, "upper_mark_eV": -0.9}, "B 2p": {"electrons_per_atom": 2.6, "centre_eV": -4.73, "lower_mark_eV": -8.3, "upper_mark_eV": -1.8}}, "states_at_the_fermi_level_per_eV_per_atom": 0.33, "mean_states_per_eV_per_atom_in_ranges_from_the_fermi_level": {"−1.5 to 0 eV": 0.79, "−0.3 to 0 eV": 0.42, "0 to 0.3 eV": 0.38, "0 to 1.5 eV": 0.48}, "shares_at_the_fermi_level_percent": {"Co 3d": 66, "B 2p": 19, "Lu 5d": 9, "the rest": 5}, "states_at_the_fermi_level_per_eV_per_atom_of_its_element": {"Lu 5d": 0.26, "Lu 4f": 0.003, "Co 3d": 0.49, "B 2p": 0.14}}, "structure": {"origin_choice": 2, "cell": {"a": 4.963, "c": 6.867}, "sites": [["Lu", "2a", 0.75, 0.25, 0.75], ["Co", "8g", 0.25, 0.504, 0.6147], ["B", "8g", 0.25, 0.0739, 0.9098]], "relaxed_in": "r²SCAN", "starting_structure": "a calculated one from the Materials Project"}, "ground_state": {"method": "r²SCAN", "program": "our DFT code", "energy_above_hull_meV_per_atom": 0, "magnetic_order": "antiferromagnetic"}, "notes_on_the_results": {"notes": ["Within 1.5 eV of the Fermi level the density of states, per eV and atom and averaged over about 0.1 eV, is highest (1.31) at −1.15 eV. It stays above half of that from −2.98 to −0.83 eV, which reaches beyond those 1.5 eV. Within 1.5 eV of the Fermi level it is lowest (0.30) at the upper end of that range.", "The remaining notes are on the crystal's structure and ground state.", "In its magnetic order, a distortion shifts atoms by up to 0.02 Å, which is averaged out in the structure that is given."]}, "run_times": {"this_property": ["Our DFT code, r²SCAN single point with density of states (36 atoms, 6×6×6 k-mesh, 11×11×11 k-mesh for the density of states, spin-polarised): 3.9 min on 16 vCPUs (AMD EPYC)."]}}